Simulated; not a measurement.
{"step": "Mo(NH)F* → Mo(HF)N*", "face": "β-Mo₂N(001)", "about": "Part of a network of reactions for the thermal atomic layer deposition of Mo2N on itself. The slab was cut from the crystal at rev-vdW-DF2's lattice (a = 4.244, c = 7.987 Å), and is 10.3 Å thick, with its lowest 67% of atoms held and Mo and N outermost. In rev-vdW-DF2 it had the lowest surface energy of 12 endings with the film's own formula, of 8 low-index faces that aren't polar, each in its smallest cell. In rev-vdW-DF2's tests of this slab with Cl, CO and an adatom, a finer k-mesh than the energies' moved an energy of adsorption by up to 0.03 eV (1.3%), a wider cell (where the site was the same) by 0.01 eV (0.4%), and more held layers by 0.01 eV (0.6%), where the percentages are of those energies' mean size. In rev-vdW-DF2 3.5% of the bulk crystal's phonon modes are imaginary, down to 125i cm⁻¹, so it may distort, though this slab didn't. By that functional's static energies this ending would take up more N wherever the film is stable, so a lone fragment here binds to a face that would probably be partly covered. Vibrations are taken on a rigid slab, so by the reduced mass the stretch of a bond to one of its N, other than H's, can be a quarter or more too low. The film is taken to be this form of the crystal, though it may grow in another, or be amorphous.", "method": "Plane-wave PAW DFT in our DFT code. rev-vdW-DF2 made the structures and vibrations, from starts that learned potentials proposed, and r²SCAN+rVV10, optB88-vdW and RPBE are single points on those structures. optB88-vdW is close kin to rev-vdW-DF2, so their agreement shows little, and RPBE has no dispersion, so it binds large fragments too weakly. A star marks what is adsorbed. Each fragment is alone in its cell on a clean face, where a film that grows is crowded and rough. Energies are electronic, with no zero-point energy unless they say so. The slab is Mo72N36, with its lowest 72 atoms held, in a cell of 1.08 nm² by 27.5 Å, with a dipole correction. Its k-mesh is 2×2 shifted for structures and 3×3 shifted for energies, which are extrapolated from a Gaussian smearing of 0.2 eV. Each energy had a search for lower electronic states. rev-vdW-DF2's also tested for a magnet, and the other methods have spin only where it found one. Wavenumbers are with the slab held still, so by the reduced mass the stretch of a bond to one of its atoms is too low, by up to about half where that atom is much the lighter. Reactants and products are each at their lowest found, and apart, from runs that aren't among those timed here. Atoms count as bonded within 1.22 times the sum of their covalent radii plus 0.1 Å, and hollows of different stacking aren't told apart.", "search": "The learned potential PET-MAD began 18 scans and 40 guesses with the bonds half made, and refined the lowest, which it also tried at 24 other places. Another learned potential climbed from 32 copies of the lowest tops. A second search began from a low pose of Mo(NH)F* that DFT had relaxed. DFT tried 3 of the lowest paths, and a lower one may exist. Moves between sites and conformers are taken to be faster than the step. One calculator jumped between all these structures, which is the likely cause of any warning on its trajectory's energy.", "known_errors": ["Against 15 barriers of small molecules on Ru, Rh, Ir and NiAl, derived from measurements (three are those of functionals that match molecular beams, one of them RPBE), the mean absolute error was 0.41 eV (46% of the mean size) in rev-vdW-DF2, 0.50 (55%) in r²SCAN+rVV10, 0.35 (39%) in optB88-vdW and 0.16 (18%) in RPBE. On average rev-vdW-DF2 put the 7 from the gas 0.56 eV (77%) too low, the 5 splittings on the surface 0.29 eV (31%) too low and the 3 recombinations 0.28 eV (22%) too high. In rev-vdW-DF2, 29 differences between them of over 0.2 eV (0.87 on average) were 58% off, and 86% had the right sign. So rev-vdW-DF2 missed our pass mark (0.2 eV and 25%, with differences under 50% off and 85% right in sign). RPBE met it. Trends between faces are barely tested. No measured case had a halogen, a precursor or a large ligand, or was on Mo or a silicide.", "In all 26 whole reactions that were checked against tabulated enthalpies (of metal halides, carbonyls and RuO₄), all four methods put the way from the gaseous precursor to the film too far uphill, by a mean 1.6 to 1.9 eV a molecule (47% to 57% of the mean size). Their spread doesn't show this error, and how it's shared among the steps is unknown.", "A random 162 steps were searched again on PET-MAD alone, about three times as hard and from another seed. In rev-vdW-DF2 its top was over 0.1 eV lower (about 14% of a typical barrier) in 24, and that much higher in 11. Only 10 of the lower ones were converged saddles that lead to the products, and those were at most 0.5 eV lower.", "As a test of the program alone, VASP made r²SCAN+rVV10 single points on the same structures for 1099 steps of smaller fragments without spin. Its barriers differed from our DFT code's by a mean 0.004 eV (0.6% of their mean size), and by at most 0.03."], "outcome": "The top is a saddle that was converged on DFT's forces, with a negative curvature along its mode. DFT relaxations from its two sides gave the structures before and after it. Those could stop at 0.05 eV/Å, so either may be a shelf and no true minimum.", "top_above_the_reactants_eV": {"rev-vdW-DF2": 2.39, "r²SCAN+rVV10": 2.48, "optB88-vdW": 2.47, "RPBE": 2.37, "range": "0.11 eV, 5% of their mean size (0.09 eV without RPBE)"}, "reaction_energy_eV": {"rev-vdW-DF2": 2.02, "r²SCAN+rVV10": 2.15, "optB88-vdW": 2.08, "RPBE": 1.97, "range": "0.18 eV, 9% of their mean size (0.13 eV without RPBE)", "signs": "agree"}, "rates": {"about": "By transition-state theory, at kT/h over the highest in free energy of the top and the two sides, with no tunnelling, diffusion or count of equivalent paths. Where two fragments meet, a constant is per site, and is to be multiplied by both coverages. The adsorbate's atoms vibrate harmonically on a rigid slab, with imaginary modes and those under 50 cm⁻¹ raised to that, which understates the entropy of what is loosely bound.", "°C": [200, 300, 400], "forward": {"rev-vdW-DF2_zero_point_change_to_the_top_eV": -0.13, "rev-vdW-DF2_prefactor_over_the_top_at_300_°C_per_s": "1.6e+13", "log10_rate_constant_per_s": {"rev-vdW-DF2": [-10.9, -6.7, -3.7], "r²SCAN+rVV10": [-11.9, -7.5, -4.4], "optB88-vdW": [-11.8, -7.4, -4.3], "RPBE": [-10.7, -6.5, -3.6], "range": [1.2, 1.0, 0.8], "range_without_RPBE": [1.0, 0.8, 0.7]}}, "backward": {"rev-vdW-DF2_zero_point_change_to_the_top_eV": -0.03, "rev-vdW-DF2_prefactor_over_the_top_at_300_°C_per_s": "3.3e+12", "log10_rate_constant_per_s": {"rev-vdW-DF2": [9.0, 9.6, 10.0], "r²SCAN+rVV10": [9.4, 10.0, 10.3], "optB88-vdW": [8.8, 9.4, 9.9], "RPBE": [8.6, 9.3, 9.8], "range": [0.8, 0.7, 0.5], "range_without_RPBE": [0.6, 0.6, 0.4]}}}, "in_rev-vdW-DF2": {"apart": {"Mo(NH)F*": "Mo to 4 Mo; F to 1 Mo; N to 1 Mo", "Mo(HF)N*": "Mo to 4 Mo; N to 2 Mo"}, "along_the_path": {"before": {"eV_against_the_top_on_the_structures_mesh": -2.1, "parting_N3–H4_Å": 1.02, "forming_F2–H4_Å": 3.9, "bonded": "Mo to 4 Mo; N to 2 Mo"}, "top": {"eV_against_the_top_on_the_structures_mesh": 0.0, "parting_N3–H4_Å": 1.38, "forming_F2–H4_Å": 1.13, "bonded": "Mo to 4 Mo and 1 N; N to 2 Mo"}, "after": {"eV_against_the_top_on_the_structures_mesh": -0.08, "parting_N3–H4_Å": 1.83, "forming_F2–H4_Å": 0.98, "bonded": "Mo to 4 Mo and 1 N; N to 2 Mo"}}, "at_the_top": {"bonds_to_the_slab_Å": {"Mo1–Mo(s)": [2.39, 2.47, 3.05, 3.11], "Mo1–N(s)": [2.49], "N3–Mo(s)": [2.1, 2.12]}, "own_bonds_Å": {"Mo1–F2": 2.25, "Mo1–N3": 1.9, "Mo1–H4": 2.09, "F2–H4": 1.13}, "bader_charge_e": -0.52, "bader_charges_e": {"Mo1": 0.85, "F2": -0.71, "N3": -1.26, "H4": 0.6}, "work_function_eV": {"clean": 4.15, "with_it": 4.64}, "d_band_centre_of_the_bonded_atoms_when_clean_eV": -0.3, "largest_move_of_a_slab_atom_Å": 0.32, "wavenumbers_cm-1": "865i 68 104 133 176 194 318 408 652 698 971 1530", "structure_Å": "Mo1 0.00 0.00 1.28; F2 0.70 -0.14 3.41; N3 1.90 0.02 1.34; H4 1.56 -0.06 2.68; Mo(s) -0.67 -1.62 -0.34; Mo(s) 2.35 1.40 -0.20; N(s) -2.09 0.04 -0.08; Mo(s) -0.65 1.83 -0.24; Mo(s) 2.30 -1.35 -0.20"}}, "run_times": ["a search for a fragment's poses with the learned potential PET-MAD (112 atoms): 628 s on 16 vCPUs (AMD EPYC).", "a search for a step's saddles with the learned potential PET-MAD, 2 runs (112 atoms): 1,770 to 2,607 s each on 16 vCPUs (AMD EPYC, Intel Xeon).", "rev-vdW-DF2 search for a saddle and its ends in our DFT code, with the learned potential PET-MAD choosing the steps, 3 runs (112 atoms): 1,204 to 4,357 s each on 16 vCPUs (Intel Xeon).", "rev-vdW-DF2 relaxation of a slab in our DFT code (108 atoms): 56 s on 16 vCPUs (AMD EPYC).", "rev-vdW-DF2 single point on a slab in our DFT code, with a search for lower electronic states, 3 runs (108 to 112 atoms): 31 to 1,487 s each on 16 vCPUs (AMD EPYC, Intel Xeon).", "r²SCAN+rVV10 single point on a slab in our DFT code, with a search for lower electronic states, 2 runs (108 to 112 atoms): 227 to 598 s each on 16 vCPUs (AMD EPYC, Intel Xeon).", "optB88-vdW single point on a slab in our DFT code, with a search for lower electronic states, 2 runs (108 to 112 atoms): 95 to 137 s each on 16 vCPUs (Intel Xeon).", "RPBE single point on a slab in our DFT code, with a search for lower electronic states, 2 runs (108 to 112 atoms): 122 to 132 s each on 16 vCPUs (Intel Xeon).", "searches for saddles and their ends with a learned potential, and not DFT (112 atoms): 22 s on one shared H100.", "rev-vdW-DF2 force constants of an adsorbate by finite differences in our DFT code (112 atoms): 769 s on 16 vCPUs (Intel Xeon)."]}